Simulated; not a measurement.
{"formula": "V2PdPt3", "space_group": "Pmm2", "property": "plasma frequency and Fermi velocity", "method": {"name": "r²SCAN", "program": "The DFT code and BoltzTraP2 26.3.1", "known_error": "In our tests on 28 metals, its plasma frequencies missed the measured ones by 13% in the median and were mostly too high, most of all in the magnets Fe and FeSn, at 1.7 and 2.6 times the measured."}, "notes": ["BoltzTraP2 interpolated the bands from 7528 irreducible k-points. The sums over the Fermi surface are at 300 K, without spin–orbit coupling, averaged over magnetic domains. The plasma frequency is Drude's, unscreened. All electrons are taken to have one mean free path λ, which isn't calculated. Correlations that make electrons heavier are left out.", "These are the figures of the magnetic order that is given, and can change much with that order.", "The remaining notes are on the crystal's structure and ground state.", "r²SCAN can give a metal moments that are too large, or that the real one lacks, and can choose the wrong order."], "values": {"plasma_frequency_eV": 3.69, "rms_fermi_velocity_1e5_m_per_s": 3.85, "resistivity_times_mean_free_path_1e-16_ohm_m2": 16.0, "lowest_plasma_frequency_eV": 2.56, "highest_plasma_frequency_eV": 4.66, "resistivity_times_mean_free_path_along_best_axis_1e-16_ohm_m2": 11.8, "resistivity_times_mean_free_path_along_worst_axis_1e-16_ohm_m2": 26.0}, "structure": {"cell": {"a": 2.731, "b": 3.822, "c": 8.335}, "sites": [["V", "1a", 0, 0, 0], ["V", "1d", 0.5, 0.5, 0.4995], ["Pd", "1a", 0, 0, 0.6648], ["Pt", "1a", 0, 0, 0.3422], ["Pt", "1d", 0.5, 0.5, 0.1624], ["Pt", "1d", 0.5, 0.5, 0.836]], "relaxed_in": "r²SCAN", "starting_structure": "a calculated one from the Open Quantum Materials Database"}, "ground_state": {"method": "r²SCAN", "program": "dft", "energy_above_hull_meV_per_atom": 5, "magnetic_order": "antiferromagnetic"}, "notes_on_the_results": {"notes": ["The plasma frequency is 4.66 eV along a, 3.56 along b and 2.56 along c, with a root mean square of 3.69. On their own k-mesh, these sums have 0.51 states per eV and atom at the Fermi level.", "The resistivity times λ is 11.8 × 10⁻¹⁶ Ω m² along a, 15.5 along b and 26.0 along c, with a harmonic mean of 16.0."]}, "run_times": {"this_property": ["r²SCAN single point with band energies, 30 runs (12 atoms, 486 k-points, spin-polarised): from 73 s (bands at 140 k-points) to 2.5 min (bands at 471 k-points) on 16 vCPUs (AMD EPYC), summing to 57 min.", "BoltzTraP2, band interpolation and Boltzmann transport, 4 runs (12 atoms): from 4 s (16 bands, 140 irreducible k-points) to 44 s (18 bands, 2,602 irreducible k-points) on 4 vCPUs (AMD EPYC), summing to 67 s.", "BoltzTraP2, band interpolation and Boltzmann transport (12 atoms, 18 bands, 7,528 irreducible k-points): 4.7 min on 32 vCPUs (AMD EPYC).", "Together these used 18 vCPU-hours."]}}